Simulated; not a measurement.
{"formula": "CoO", "space_group": "R-3m", "property": "the optical frequencies, with the atoms that move in each", "method": {"name": "lattice dynamics at Γ, starting from the crystal as relaxed in AM05", "program": "VASP 6.6.1", "run_in": "AM05", "as_run": ["VASP calculated the vibrations at Γ from displacements in AM05, for the relaxed crystal, in its magnetic order."], "in_general": "The harmonic frequencies at the zone centre of the primitive cell are calculated in the ground state's own method and magnetic order, for a metal or an insulator. They leave out the longitudinal shift, anharmonicity and the rest of the zone, so they can't show that a crystal is stable. Against 15 or more crystals' measurements, r²SCAN's and HSE06's highest frequency was typically 2 or 3% off, more if soft. Our DFT code gives the force constants, or VASP the forces on displaced atoms, from which our own scripts take them. The scripts impose the crystal's symmetry and the acoustic sum rule, and find the modes.", "caveats": ["The ground state's runs didn't search the filling of the open d or f shell, so a state of lower energy, perhaps with a gap, may have been missed."]}, "notes": ["VASP calculated the vibrations at Γ from displacements in AM05, for the relaxed crystal, in its magnetic order."], "structure": {"cell": {"a": 2.741, "c": 8.031}, "sites": [["Co", "3a", 0, 0, 0], ["O", "3b", 0, 0, 0.5]], "relaxed_in": "AM05", "starting_structure": "a measured one from the Crystallography Open Database"}, "values": {"lowest_optical_vibration_at_Γ_in_cm⁻¹": 354, "highest_vibration_at_Γ_without_the_longitudinal_shift_in_cm⁻¹": 358}, "notes_on_the_results": {"notes": ["Optical vibrations at Γ in cm⁻¹, each with the element that has the largest share of its kinetic energy: 354 (×2, 79% O), 358 (79% O).", "Each element's frequency in cm⁻¹, if one of its atoms moved in every primitive cell, all in step, with the other atoms held, as a root mean square over sites and directions: Co 164 and O 315. That leaves out the forces between an atom and its own copies, the nearest 2.7 Å away, so an atom that moved alone could be far faster. The root mean square of all the frequencies at Γ, with the three acoustic ones as zero, is 251 cm⁻¹."]}, "run_times": {"this_calculation": ["VASP, AM05 forces in one displaced cell for Γ phonons, 2 runs (4 atoms, 6,250 k-points, spin-polarised): 7.7 to 13 min each on 16 vCPUs."]}}